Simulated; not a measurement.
{"formula": "Pd4CuZn5", "space_group": "P4/mmm", "property": "relaxed structure and formation energy", "method": {"name": "r²SCAN", "program": "dft", "known_error": "On alloys and other crystals with few anions or none in our tests, it missed measured formation enthalpies by 0.05 eV per atom and volumes by 1.5% on average. Its competing phases and elements may have used any of our builds. Put on one zero, their energies agreed within 0.13 meV per atom in nine of ten, but about one magnetic run in fifty ended in another state."}, "notes": ["The hull is built from a list of measured and predicted phases of these elements, in the same method. Most of those were relaxed by a learned potential and then loosely by DFT, which in a few left the potential's cell as it was.", "In our tests the cohesive energies of 22 transition metals missed by 0.4 eV per atom on average, and a compound carries its elements' errors in proportion.", "The states at the Fermi level are averaged over about 0.1 eV.", "A label such as Pd1 counts that element's sites, in the structure's order.", "The formation energy is relative to fcc Pd (ferromagnetic in r²SCAN, unlike the real metal; the moments lower that metal by about 10 meV per Pd atom), fcc Cu and hcp Zn.", "Our list of phases has no other structure of this formula, so none was compared."], "caution": "Some of these results are doubtful; see the notes after them.", "structure": {"cell": {"a": 2.91, "c": 16.104}, "sites": [["Pd", "2g", 0, 0, 0.1935], ["Pd", "2g", 0, 0, 0.3974], ["Cu", "1a", 0, 0, 0], ["Zn", "1d", 0.5, 0.5, 0.5], ["Zn", "2h", 0.5, 0.5, 0.0913], ["Zn", "2h", 0.5, 0.5, 0.2949]], "relaxed_in": "r²SCAN", "before_relaxation": {"source": "a guess, made by putting other elements into a known structure and scaling its cell", "space_group": "P4/mmm", "cell": {"a": 2.821, "c": 17.721}, "sites": [["Pd", "2g", 0, 0, 0.217], ["Pd", "2g", 0, 0, 0.4058], ["Cu", "1a", 0, 0, 0], ["Zn", "1d", 0.5, 0.5, 0.5], ["Zn", "2h", 0.5, 0.5, 0.1229], ["Zn", "2h", 0.5, 0.5, 0.3122]]}}, "values": {"formation_energy_eV_per_atom": -0.489, "energy_above_hull_meV_per_atom": 10, "cohesive_energy_eV_per_atom": 3.25, "band_gap_eV": 0.0, "states_at_fermi_level_per_eV_per_atom": 0.23, "unenhanced_sommerfeld_coefficient_mJ_per_K2_per_mol_of_atoms": 0.55, "density_g_per_cm3": 9.94, "volume_Å3_per_atom": 13.64, "magnetic_order": "none", "dimensions_of_bonding": 3, "is_polar": false, "nearest_neighbours_Å": {"Cu–Zn": 2.53, "Pd–Zn": 2.63}, "neighbours": {"Pd1": "8 Zn at 2.63 Å and 4 Pd at 2.91 Å", "Pd2": "8 Zn at 2.64 Å and 4 Pd at 2.91 Å", "Cu": "8 Zn at 2.53 Å and 4 Cu at 2.91 Å", "Zn1": "8 Pd at 2.64 Å and 4 Zn at 2.91 Å", "Zn2": "4 Cu at 2.53 Å, 4 Pd at 2.63 Å and 5 Zn (4 at 2.91 and 1 at 2.94 Å)", "Zn3": "8 Pd (4 at 2.63 and 4 at 2.64 Å) and 4 Zn at 2.91 Å"}, "shortest_distances_of_other_pairs_Å": {"Pd–Cu": 3.12}, "lowest_mixture_of_other_formulas": [{"formula": "PdZn", "space_group": "P4/mmm", "share_of_atoms": 0.8, "formation_energy_eV_per_atom": -0.596, "structure_is_from": "the Materials Project"}, {"formula": "Cu5Zn8", "space_group": "I-43m", "share_of_atoms": 0.137, "formation_energy_eV_per_atom": -0.126, "structure_is_from": "the Materials Project"}, {"formula": "Cu3Zn", "space_group": "Pm-3m", "share_of_atoms": 0.063, "formation_energy_eV_per_atom": -0.076, "structure_is_by_analogy": true}], "energy_above_that_mixture_meV_per_atom": 10}, "notes_on_the_results": {"notes": ["DFT reaches this structure both by itself and after a learned potential has taken the relaxation's first steps. No distortion of lower symmetry was looked for, except any that an order of spins or orbitals brings, so the crystal may be unstable against one.", "The crystal's relaxation moved far from the starting structure.", "No lower state came from starting with parallel spins."]}, "run_times": {"relaxation_and_ground_state": ["The learned potential PET-MAD, first guess at the structure, which DFT may not use (10 atoms): 14 s on 4 vCPUs (AMD EPYC).", "r²SCAN single point, 6 runs (10 atoms): from 11 s (288 k-points, light settings) to 35 s (288 k-points, spin-polarised, light settings) on 4 vCPUs (Intel Xeon), summing to 1.9 min.", "r²SCAN relaxation (10 atoms, 324 k-points, 8 steps): 9 s on 16 vCPUs (AMD EPYC).", "r²SCAN relaxation, 2 runs (10 atoms): 28 s (100 k-points, 5 steps) and 47 s (98 k-points, 9 steps) on 4 vCPUs (Intel Xeon).", "r²SCAN single point with band energies (10 atoms, 392 k-points, bands at 169 k-points): 16 s on 16 vCPUs (Intel Xeon).", "Together these used 20 vCPU-minutes."]}}